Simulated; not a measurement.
{"formula": "CdZnSe2", "space_group": "P3m1", "property": "surface energy and band edges", "of": {"face": "(1 0 -1 0)", "terminations": ["CdSe, with ZnSe at 1.19 Å beneath it as cut", "ZnSe, with CdSe at 1.19 Å beneath it as cut"]}, "method": {"name": "r²SCAN+rVV10 on a slab, with HSE06 for the band edges that are marked so", "program": "our DFT code", "known_error": "In our tests on ten faces, ionisation energies were on average 0.4 eV off in HSE06 and 0.8 in r²SCAN, and up to 1.1 and 1.7 too low (MgO), and seven faces' affinities 0.3 and 0.4 eV off on average, and up to 0.9 and 1.2; the surface energy is untested."}, "notes": ["The cut breaks 3.5 Cd–Se (2.60 Å) and 3.5 Zn–Se (2.50 Å) bonds per nm², for the two new faces together.", "The slab's two sides differ, so its energy and stress are their means, and any pair of numbers is in the order of the terminations.", "The slab is bare and stoichiometric. A learned potential (PET-OMat) chose its cut and starting positions, from which r²SCAN+rVV10 relaxed it, with its middle held. A reconstruction may have been missed.", "The remaining notes are on the crystal's structure and ground state.", "The gap in r²SCAN+rVV10 is typically 20 to 30% too narrow, by our tests."], "structure": {"cell": {"a": 4.13, "c": 6.857}, "sites": [["Cd", "1a", 0, 0, 0], ["Zn", "1b", "1/3", "2/3", 0.492], ["Se", "1a", 0, 0, 0.3836], ["Se", "1b", "1/3", "2/3", 0.8476]], "relaxed_in": "r²SCAN+rVV10", "starting_structure": "a calculated one from the Open Quantum Materials Database", "slab": {"atoms": 24, "thickness_A": 21.5, "surface_cell": {"a": 4.13, "b": 6.86, "gamma": 90.0}}}, "values": {"mean_surface_energy_J_per_m2": 0.41, "ionisation_energy_eV": [5.69, 5.99], "electron_affinity_eV": [4.47, 4.77], "ionisation_energy_hse06_eV": [5.99, 6.29], "electron_affinity_hse06_eV": [4.23, 4.53], "mean_tensile_surface_stress_averaged_over_directions_N_per_m": 0.3, "outer_atoms_move_out_from_slab_middle_A": [{"Cd": -0.49, "Se": -0.02}, {"Zn": -0.69, "Se": 0.39}]}, "ground_state": {"method": "r²SCAN+rVV10", "program": "our DFT code", "energy_above_hull_meV_per_atom": 29, "magnetic_order": "none"}, "repeats": [{"of": "a slab", "report": ["VASP repeated this slab, with its atoms where our DFT code left them. Its figures, with our DFT code's in brackets, are: surface energy 0.41 J/m² (0.41 J/m²); surface stress 0.3 N/m (0.3 N/m); ionisation energy 5.69 and 5.98 eV (5.69 and 5.99 eV); electron affinity 4.49 and 4.78 eV (4.47 and 4.77 eV); ionisation energy in HSE06 6.00 and 6.30 eV (5.99 and 6.29 eV); electron affinity in HSE06 4.26 and 4.57 eV (4.23 and 4.53 eV).", "Its runs were for 2 slabs together."]}], "notes_on_the_results": {"notes": ["The remaining notes are on the crystal's structure and ground state.", "Another structure of this formula, one built by analogy in space group I-42d, lies 25 meV per atom below the crystal."]}, "run_times": {"this_property": ["The learned potential PET-OMat, first guess at the structure, which DFT may not use (4 atoms): 12 s on 4 vCPUs (Intel Xeon).", "The learned potential PET-OMat, screening and relaxations of candidate slabs, 3 runs (at most 128 atoms): from 41 s (1 face) to 2.5 min (12 faces) on 16 vCPUs, summing to 4.0 min.", "Our DFT code, r²SCAN+rVV10 relaxation in a fixed cell, 8 runs (cell with vacuum): from 18 s (24 atoms, 12 k-points, 6 steps) to 6.9 min (72 atoms, 9 k-points, 7 steps) on 16 vCPUs, summing to 16 min.", "Our DFT code, r²SCAN+rVV10 single point, 15 runs: from 16 s (48 atoms, 4 k-points, cell with vacuum) to 11 min (72 atoms, 42 k-points, cell with vacuum) on 16 vCPUs, summing to 30 min.", "Our DFT code, r²SCAN+rVV10 single point, 7 runs: from 11 s (4 atoms, 105 k-points) to 69 s (8 atoms, 168 k-points) on 4 vCPUs (Intel Xeon), summing to 4.3 min.", "Our DFT code, r²SCAN+rVV10 single point with band energies, 4 runs (cell with vacuum): from 30 s (24 atoms, 15 k-points, bands at 26 k-points) to 10 min (72 atoms, 12 k-points, bands at 17 k-points) on 16 vCPUs, summing to 15 min.", "Our DFT code, r²SCAN+rVV10 single point with band energies, 2 runs (4 atoms, bands at 1 k-point): 6 s (75 k-points) and 8 s (196 k-points) on 4 vCPUs (Intel Xeon).", "Our DFT code, HSE06 single point (4 atoms, 196 k-points): 15 s on 16 vCPUs (AMD EPYC).", "Our DFT code, HSE06 single point, 4 runs (cell with vacuum): from 19 s (16 atoms, 6 k-points) to 4.5 min (48 atoms, 4 k-points) on 16 vCPUs, summing to 7.7 min.", "Together these used 20 vCPU-hours.", "These runs were for 4 cuts of its faces together."]}}